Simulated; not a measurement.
{"formula": "Ti5Fe6Al", "space_group": "Immm", "property": "orbital make-up of the electronic states", "method": {"name": "r²SCAN, with Löwdin's projections of the states", "program": "our DFT code", "known_error": "In our tests on 61 crystals, our DFT code and VASP agreed within 0.05 eV on a centre and 1 point on a share nine times in ten, but another choice of orbitals often changes a share by 10 to 60% of itself, and typically moves a centre by 0.1 eV, or by 0.3 for an early metal's d and 0.7 for a metal's p."}, "notes": ["Our DFT code projects the states on free atoms' orbitals, made orthogonal by Löwdin's method, and our own script averages over energy, so counts and shares are approximate.", "A shell's centre is the mean energy of the middle 80% of its filled states, over all its element's atoms, and its marks are the means around their 10% and 90% points. Its count includes its share of the bonds, so a formally empty shell has one too.", "Energies are from the Fermi level, and states are counted down to −12 eV, or −17 for Ti 3d and Al 3p. A shell may have gaps between its marks, so its centre is a mean and needn't be a level. Weight in a distant band can pull a mark far out, and the centre too.", "Densities of states are of both spins, and are converged to about 5%, except beside narrow peaks and in dips. Those at the Fermi level are averaged over about 0.1 eV, so beside a steep edge they take in its tail.", "The rest of the states lies in shells that aren't named, such as most elements' outer s, or in no orbital, as between the atoms. Most metals' empty p shells aren't projected on, so their neighbours' counts and shares take in part of that weight.", "The remaining notes are on the crystal's structure and ground state.", "r²SCAN puts the magnetic metals Cr, Fe and Co too low in energy beside many of their compounds, so one that has been made can seem unstable, most of all where that element is among its competing phases."], "values": {"filled_shells": {"Ti 3d": {"electrons_per_atom": 2.9, "centre_eV": -1.98, "lower_mark_eV": -3.5, "upper_mark_eV": -0.7}, "Fe 3d": {"electrons_per_atom": 7.0, "centre_eV": -1.5, "lower_mark_eV": -2.9, "upper_mark_eV": -0.5}, "Al 3p": {"electrons_per_atom": 2.5, "centre_eV": -3.15, "lower_mark_eV": -5.2, "upper_mark_eV": -0.9}}, "states_at_the_fermi_level_per_eV_per_atom": 0.26, "mean_states_per_eV_per_atom_in_ranges_from_the_fermi_level": {"−1.5 to 0 eV": 1.68, "−0.3 to 0 eV": 0.67, "0 to 0.3 eV": 0.18, "0 to 1.5 eV": 0.53}, "shares_at_the_fermi_level_percent": {"Fe 3d": 44, "Ti 3d": 19, "Al 3p": 7, "the rest": 30}, "states_at_the_fermi_level_per_eV_per_atom_of_its_element": {"Ti 3d": 0.12, "Fe 3d": 0.23, "Al 3p": 0.23}}, "structure": {"cell": {"a": 4.122, "b": 5.844, "c": 12.384}, "sites": [["Ti", "2a", 0, 0, 0], ["Ti", "4i", 0, 0, 0.3395], ["Ti", "4j", 0.5, 0, 0.1684], ["Fe", "4h", 0, 0.2551, 0.5], ["Fe", "8l", 0, 0.248, 0.168], ["Al", "2d", 0.5, 0, 0.5]], "relaxed_in": "r²SCAN", "starting_structure": "a calculated one from the Alexandria database"}, "ground_state": {"method": "r²SCAN", "program": "our DFT code", "energy_above_hull_meV_per_atom": 19, "magnetic_order": "none"}, "notes_on_the_results": {"notes": ["Within 1.5 eV of the Fermi level the density of states, per eV and atom and averaged over about 0.1 eV, is highest (2.40) at −0.95 eV. It stays above half of that from −2.08 to −0.28 eV, which reaches beyond those 1.5 eV. Within 1.5 eV of the Fermi level it is lowest (0.082) at +0.55 eV."]}, "run_times": {"this_property": ["Our DFT code, r²SCAN single point with density of states (12 atoms, 9×9×9 k-mesh, 17×17×17 k-mesh for the density of states): 56 s on 16 vCPUs (AMD EPYC)."]}}